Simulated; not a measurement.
{"formula": "Sr2YGaCr2O7", "space_group": "Ima2", "property": "orbital make-up of the electronic states", "method": {"name": "r²SCAN+U (U = 1 eV on Cr), with Löwdin's projections of the states", "program": "our DFT code", "known_error": "In our tests on eleven compounds of Cr to Ni, VASP's U, which acts on other orbitals than our DFT code's, gave the d states 1 to 9 points more of the valence edge, in one made the lowest empty state another band's, and moved the d states' centre up by up to 0.4 eV and the anion's p down by up to 0.6 in the five where those were compared, while another choice of orbitals often changes a share by 10 to 60% of itself."}, "notes": ["Our DFT code projects the states on free atoms' orbitals, made orthogonal by Löwdin's method, and our own script averages over energy, so counts and shares are approximate.", "A shell's centre is the mean energy of the middle 80% of its filled states, over all its element's atoms, and its marks are the means around their 10% and 90% points. Its count includes its share of the bonds, so a formally empty shell has one too.", "What a shell has below the lowest energy that is counted, as in the 2s bands of N, O and F, is left out, so its count can be short.", "Energies are from the valence-band top, and states are counted down to −12 eV, or −17 for Ga 4s. A shell may have gaps between its marks, so its centre is a mean and needn't be a level. Weight in a distant band can pull a mark far out, and the centre too.", "The U lowers the filled states of the shell that it acts on and raises the empty ones, so these figures depend on its size.", "The shares of the highest filled and the lowest empty state are means over any states that are degenerate with them. Those within 0.3 eV can differ, since a flatter band nearby can outweigh that state.", "The rest of the states lies in shells that aren't named, such as most elements' outer s, or in no orbital, as between the atoms. At the lowest empty state it is so large that the named shells are a poor description. Most metals' empty p shells aren't projected on, so their neighbours' counts and shares take in part of that weight.", "The empty d shell of Sr is projected on for the shares, and not for the counts.", "The d shells of Sr and Y are wide enough to take in part of the neighbours' states, so their weight in the filled states can be too high.", "The remaining notes are on the crystal's structure and ground state.", "In our tests on oxides, the gap in r²SCAN with a U missed measured ones by 0.5 eV on average, and was about as often too wide as too narrow.", "r²SCAN+U can choose the wrong magnetic order, or give one to a crystal that really has none."], "values": {"filled_shells": {"Y 4d": {"electrons_per_atom": 1.3, "centre_eV": -4.05, "lower_mark_eV": -5.8, "upper_mark_eV": -0.8}, "Ga 4s": {"electrons_per_atom": 0.5, "centre_eV": -6.9, "lower_mark_eV": -8.8, "upper_mark_eV": -5.2}, "Ga 4p": {"electrons_per_atom": 0.8, "centre_eV": -4.56, "lower_mark_eV": -5.8, "upper_mark_eV": -3.3}, "Cr 3d": {"electrons_per_atom": 4.4, "centre_eV": -1.78, "lower_mark_eV": -5.2, "upper_mark_eV": -0.3}, "O 2p": {"electrons_per_atom": 5.1, "centre_eV": -3.81, "lower_mark_eV": -5.7, "upper_mark_eV": -2.2}}, "shares_within_0.3_eV_of_the_valence_band_top_percent": {"Cr 3d": 65, "O 2p": 22, "Y 4d": 2, "Sr 4d": 1, "Ga 4p": 1, "the rest": 9}, "shares_within_0.3_eV_of_the_conduction_band_bottom_percent": {"Cr 3d": 26, "Y 4d": 14, "O 2p": 11, "Ga 4s": 10, "Sr 4d": 3, "Ga 4p": 3, "the rest": 34}, "shares_of_the_highest_filled_state_percent": {"Cr 3d": 60, "O 2p": 26, "Y 4d": 2, "Sr 4d": 1, "the rest": 11}, "shares_of_the_lowest_empty_state_percent": {"Cr 3d": 22, "Y 4d": 13, "Ga 4s": 11, "O 2p": 11, "Sr 4d": 2, "Ga 4p": 1, "the rest": 40}}, "structure": {"cell": {"a": 22.565, "b": 5.592, "c": 5.477}, "sites": [["Sr", "8c", 0.1524, 0.0198, 0], ["Y", "4a", 0, 0, 0.0059], ["Ga", "4b", 0.25, 0.5703, 0.9692], ["Cr", "8c", 0.0686, 0.5009, 0.0086], ["O", "4b", 0.25, 0.6297, 0.6281], ["O", "8c", 0.0646, 0.2265, 0.2348], ["O", "8c", 0.0675, 0.7252, 0.2843], ["O", "8c", 0.1757, 0.0473, 0.5298]], "relaxed_in": "r²SCAN+U (U = 1 eV on Cr)", "starting_structure": "a calculated one from the Materials Project"}, "ground_state": {"method": "r²SCAN+U", "program": "our DFT code", "energy_above_hull_meV_per_atom": 58, "magnetic_order": "antiferromagnetic"}, "run_times": {"this_property": ["Our DFT code, r²SCAN+U single point with density of states, 2 runs (26 atoms, 5×5×5 k-mesh, 11×11×11 k-mesh for the density of states, spin-polarised): 7.7 to 9.0 min each on 16 vCPUs (AMD EPYC).", "Of these, the runs added for the analysis of the shells (methods run: r²SCAN+U) used 2.1 vCPU-hours.", "Of these, the runs added for the analysis of the band edges (methods run: r²SCAN+U) used 2.4 vCPU-hours.", "A calculation may also rest on runs that weren't added for it."]}}